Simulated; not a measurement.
{"formula": "CoNi5Pd2", "space_group": "Immm", "property": "magnetic ground state among collinear orders", "method": {"name": "r²SCAN", "program": "dft", "known_error": "On metals of V to Ni other than oxides and halides in our tests, it told rightly whether a magnet has a net moment or is an antiferromagnet in 82 of 96, made strong magnets' net moments 14% too large on average, and gave moments to 13 of 22 that have no magnetic order. Its competing phases and elements may have used any of our builds. Put on one zero, their energies agreed within 0.13 meV per atom in nine of ten, but about one magnetic run in fifty ended in another state."}, "notes": ["The moments are spins alone, and a site's is that within a sphere whose radius is about 0.4 of its atom's shortest bond.", "A label such as Ni1 counts that element's sites, in the structure's order.", "Moments that are too large can reverse the polarisation's sign, as they do in iron.", "r²SCAN puts the magnetic metals Cr, Fe and Co too low in energy beside many of their compounds, so one that has been made can seem unstable, most of all where that element is among its competing phases.", "In our tests r²SCAN made most magnetic metals' net moments too large, a few by over half. A weak moment can be several times too large, and even a large one may not be real."], "caution": "Some of these results are doubtful; see the notes after them.", "values": {"magnetic_order": "ferromagnetic", "kind_of_order_is_decided_in_this_method": true, "net_moment_μB_per_formula_unit": 6.13, "magnetisation_T": 0.75, "site_moments_μB": {"Co": 2.07, "Ni1": 0.86, "Ni2": 0.83, "Pd": 0.19}, "spin_polarisation_at_fermi_level_percent": -67, "list_of_orders": [{"order": "parallel spins", "energy_meV_per_magnetic_atom": 0}, {"order": "spins opposed in none of the Co–Ni2 pairs at 2.43 Å, all of the Ni2–Ni2 pairs at 4.37 Å and all of the Ni1–Ni2 pairs at 5.97 Å", "energy_meV_per_magnetic_atom": 18.2}, {"order": "spins opposed in half of the Co–Ni2 pairs at 2.43 Å, half of the Ni2–Ni2 pairs at 4.37 Å and none of the Ni1–Ni2 pairs at 5.97 Å (0.4 to 0.7 μB on Ni)", "energy_meV_per_magnetic_atom": 122}, {"order": "Co opposed to Ni (spins opposed in all of the Co–Ni2 pairs at 2.43 Å, none of the Ni2–Ni2 pairs at 4.37 Å and none of the Ni1–Ni2 pairs at 5.97 Å) (1.5 μB on Co)", "energy_meV_per_magnetic_atom": 123}]}, "structure": {"cell": {"a": 2.569, "b": 4.945, "c": 14.993}, "sites": [["Co", "2a", 0, 0, 0], ["Ni", "2d", 0.5, 0, 0.5], ["Ni", "8l", 0, 0.2505, 0.3894], ["Pd", "4j", 0.5, 0, 0.261]], "relaxed_in": "r²SCAN", "starting_structure": "a calculated one from the Alexandria database"}, "ground_state": {"method": "r²SCAN", "program": "dft", "energy_above_hull_meV_per_atom": 88}, "notes_on_the_results": {"notes": ["By their coarse meshes of k-points, the list's energies can be several meV off.", "The polarisation is averaged over about 0.1 eV, and is negative since it favours the minority spin.", "This is the lowest state found from 16 collinear starts. The list's distances and energies, per Co or Ni atom, are from rougher runs with fewer k-points, on the structure relaxed from parallel spins. With the two compared states relaxed and with the full k-points, the best other state lies 17.9 meV per Co or Ni atom higher. The list leaves out further states, from +125 up."]}}